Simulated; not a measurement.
{"formula": "Nb12CuAl3", "space_group": "Pmmm", "property": "orbital make-up of the electronic states", "method": {"name": "r²SCAN, with Löwdin's projections of the states", "program": "our DFT code", "known_error": "In our tests on 61 crystals, our DFT code and VASP agreed within 0.05 eV on a centre and 1 point on a share nine times in ten, but another choice of orbitals often changes a share by 10 to 60% of itself, and typically moves a centre by 0.1 eV, or by 0.3 for an early metal's d and 0.7 for a metal's p."}, "notes": ["Our DFT code projects the states on free atoms' orbitals, made orthogonal by Löwdin's method, and our own script averages over energy, so counts and shares are approximate.", "A shell's centre is the mean energy of the middle 80% of its filled states, over all its element's atoms, and its marks are the means around their 10% and 90% points. Its count includes its share of the bonds, so a formally empty shell has one too.", "Energies are from the Fermi level, and states are counted down to −12 eV, or −17 for Nb 4d and Al 3p. A shell may have gaps between its marks, so its centre is a mean and needn't be a level. Weight in a distant band can pull a mark far out, and the centre too.", "Densities of states are of both spins, and are converged to about 5%, except beside narrow peaks and in dips. Those at the Fermi level are averaged over about 0.1 eV, so beside a steep edge they take in its tail.", "The rest of the states lies in shells that aren't named, such as most elements' outer s, or in no orbital, as between the atoms. Most metals' empty p shells aren't projected on, so their neighbours' counts and shares take in part of that weight."], "structure": {"cell": {"a": 5.161, "b": 5.173, "c": 10.315}, "sites": [["Nb", "2m", 0, 0.2558, 0], ["Nb", "2n", 0, 0.2446, 0.5], ["Nb", "2s", 0.5, 0, 0.1207], ["Nb", "2s", 0.5, 0, 0.3713], ["Nb", "4x", 0.248, 0.5, 0.2466], ["Cu", "1f", 0.5, 0.5, 0], ["Al", "1h", 0.5, 0.5, 0.5], ["Al", "2q", 0, 0, 0.2509]], "relaxed_in": "r²SCAN", "starting_structure": "a calculated one from the Alexandria database"}, "values": {"filled_shells": {"Nb 4d": {"electrons_per_atom": 4.3, "centre_eV": -1.9, "lower_mark_eV": -4.0, "upper_mark_eV": -0.3}, "Cu 3d": {"electrons_per_atom": 9.6, "centre_eV": -3.46, "lower_mark_eV": -3.9, "upper_mark_eV": -2.3}, "Al 3p": {"electrons_per_atom": 2.2, "centre_eV": -2.54, "lower_mark_eV": -4.2, "upper_mark_eV": -0.7}}, "states_at_the_fermi_level_per_eV_per_atom": 1.17, "mean_states_per_eV_per_atom_in_ranges_from_the_fermi_level": {"−1.5 to 0 eV": 0.98, "−0.3 to 0 eV": 1.14, "0 to 0.3 eV": 1.28, "0 to 1.5 eV": 0.65}, "shares_at_the_fermi_level_percent": {"Nb 4d": 84, "Al 3p": 5, "Cu 3d": 2, "the rest": 9}, "states_at_the_fermi_level_per_eV_per_atom_of_its_element": {"Nb 4d": 1.31, "Cu 3d": 0.29, "Al 3p": 0.34}}, "ground_state": {"method": "r²SCAN", "program": "our DFT code", "energy_above_hull_meV_per_atom": 49, "magnetic_order": "none"}, "notes_on_the_results": {"notes": ["Within 1.5 eV of the Fermi level the density of states, per eV and atom and averaged over about 0.1 eV, is highest (1.35) at +0.15 eV. It stays above half of that from −0.62 to +0.47 eV. Within 1.5 eV of the Fermi level it is lowest (0.34) at +0.85 eV."]}, "run_times": {"this_property": ["Our DFT code, r²SCAN single point with density of states (16 atoms, 196 k-points, 1,183-point k-mesh for the density of states): 45 s on 16 vCPUs (AMD EPYC)."]}}